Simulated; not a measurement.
{"formula": "K2PtTeSe", "space_group": "Imm2", "property": "Bader charges", "method": {"name": "r²SCAN+rVV10, with Bader's analysis of the density", "program": "our DFT code", "known_error": "In our tests on over 100 crystals, our DFT code's and VASP's mean charges of an element differed by 0.01 e in the median, and by about 0.3 e at most, in perchlorates, where our DFT code's match a calculation with all the electrons."}, "notes": ["A Bader charge is not an oxidation state: in a salt it's usually smaller, and in an alloy it also counts how the atoms share the space.", "Our own script averages the atoms' charges, and gives any maximum of the density on a bond between two like atoms of a non-metal or metalloid to those atoms.", "The values leave out spin–orbit coupling.", "The remaining notes are on the crystal's structure and ground state.", "Without spin–orbit coupling, a narrow gap in r²SCAN+rVV10 of a compound of Sb, Te, Hg or Tl can be too wide as well as too narrow."], "structure": {"cell": {"a": 3.855, "b": 9.932, "c": 7.599}, "sites": [["K", "4d", 0, 0.2007, 0], ["Pt", "2a", 0, 0, 0.4747], ["Te", "2b", 0, 0.5, 0.2081], ["Se", "2b", 0, 0.5, 0.7613]], "relaxed_in": "r²SCAN+rVV10", "starting_structure": "a calculated one from the Open Quantum Materials Database"}, "values": {"mean_charges_e": {"K": 0.79, "Pt": -0.36, "Te": -0.48, "Se": -0.74}, "mean_basin_volumes_Å3": {"K": 21.8, "Pt": 27.6, "Te": 40.1, "Se": 34.3}}, "ground_state": {"method": "r²SCAN+rVV10", "program": "our DFT code", "energy_above_hull_meV_per_atom": 17, "magnetic_order": "none"}, "run_times": {"this_property": ["Our DFT code, r²SCAN+rVV10 single point with Bader charges (5 atoms, 288 k-points): 30 s on 4 vCPUs (Intel Xeon)."]}}